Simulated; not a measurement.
{"material": "amorphous Ga₁₉Te₈₁", "family": "infrared chalcogenide glasses", "design": {"base": "Te", "second": "Ga", "second_percent": 19, "third": null, "third_percent": 0, "fourth": null, "fourth_percent": 0}, "nominal_atomic_percent": {"Ga": 19.0, "Te": 81.0}, "method": "One cell of this glass. A learned potential (a NEP) made a melt of about 100 atoms at 1400 K. The DFT code then cooled it on r²SCAN+rVV10's own forces, from 1200 to 300 K at 14 K/ps under 0.3 GPa, at Γ, with large-core PAW datasets, a cutoff of 300 eV, a smearing of 0.15 eV, steps of 12 fs and a loose convergence of the electrons. It then relaxed the atoms and the volume at 0 K, with its usual datasets. One cell's values scatter about the glass's. The load was chosen to bring six trial glasses near their measured densities when a learned potential cooled them. So fast a quench leaves more disorder than a real glass has, and the composition may really crystallise or unmix. The DFT code calculated the cells in r²SCAN+rVV10 at Γ, without spin. A cell counts as relaxed if no force is over 0.15 eV/Å. A learned potential proposes how the ions follow a strain or a field, and directions in which it slides are pinned. That can leave one cell's modulus a fifth too high. The moduli are Voigt's averages, an upper bound. Neighbours are counted within 0.4 Å of the sum of their covalent radii but not across four-membered rings, and their means are over the atoms. The mean bond length averages each kind of bond's median. The formation energy is from the elements' crystals, in the same build and at the same cutoff but on their own k-meshes, with no correction. The electrons' responses are plain r²SCAN's. ε∞ and the Born charges are by perturbation theory, on a shifted 2×2×2 mesh. The spectrum is the DFT code's, of independent electrons on a 2×2×2 mesh, with the empty bands raised by HSE06's shift. Tauc's line is fitted where α is 100,000 to 400,000 per cm. The index is at 1550 nm, from that spectrum alone. The index leaves out the defects' absorption, below the Tauc gap or under 0.25 eV in r²SCAN. From that cut up to the foot of the range of Tauc's fit, or to 0.2 eV above the cut if that is higher, ε₂ is capped by a curve of Tauc's form, (1 − cut/E)², which is scaled to meet the spectrum there, so that ε₂ falls to zero with no step. That shape is a choice. The cut, and the share of ε₂ that the cap keeps, are the whole glass's. A nearly gapless cell's index can be a fifth from the others'. In plain r²SCAN this cell's gap is 0.67 eV at Γ, but 0.58 eV on the spectrum's mesh, so a gap at Γ overstates its band gap.", "check_against_measurements": "None of these values has been checked against measurements.", "atoms_in_the_cell": {"Ga": 20, "Te": 84}, "density_g_per_cm3": 5.417, "youngs_modulus_gpa": null, "mean_coordination": 2.692, "mean_bond_length_angstrom": 2.713, "formation_energy_ev_per_atom": -0.085, "static_dielectric_constant": 25.671, "refractive_index": 3.801, "tauc_gap_ev": 0.959, "bulk_modulus_gpa": null, "shear_modulus_gpa": null, "electronic_dielectric_constant": 13.447, "hse06_gap_between_levels_at_gamma_ev": 0.979, "failures": [], "structure_relaxed_by_dft": {"cubic_cell_side_angstrom": 15.485, "positions_angstrom": {"Ga": [[6.217, 5.434, 9.018], [0.473, 2.232, 0.02], [0.201, 9.946, 1.714], [7.071, 13.802, 12.94], [11.301, 5.446, 12.321], [5.47, 12.875, 0.933], [11.172, 7.884, 5.55], [8.241, 2.371, 4.498], [2.598, 14.732, 14.722], [9.909, 14.425, 10.249], [11.348, 0.794, 6.788], [9.971, 6.254, 8.775], [7.706, 6.523, 12.207], [11.125, 12.826, 13.58], [13.847, 13.378, 6.889], [2.593, 11.176, 8.011], [14.951, 9.974, 12.607], [14.837, 2.997, 7.46], [1.466, 3.328, 11.399], [12.013, 4.088, 4.479]], "Te": [[4.661, 4.647, 12.153], [5.035, 13.551, 3.385], [7.664, 13.383, 4.167], [2.585, 3.782, 15.232], [10.222, 3.104, 6.158], [8.73, 11.68, 12.987], [9.089, 8.104, 10.624], [12.956, 1.611, 8.734], [6.012, 13.791, 9.377], [4.843, 13.107, 11.823], [14.668, 3.801, 1.625], [9.27, 15.069, 7.826], [3.366, 12.262, 15.03], [3.692, 6.516, 2.152], [12.18, 7.066, 7.77], [12.968, 10.927, 14.086], [15.305, 1.797, 12.881], [5.432, 7.712, 12.57], [0.881, 15.377, 1.108], [12.701, 7.618, 1.021], [11.39, 8.083, 12.203], [6.73, 4.33, 3.376], [4.852, 8.472, 5.977], [9.054, 9.352, 6.327], [14.259, 12.225, 2.089], [3.818, 2.119, 11.096], [10.65, 6.176, 3.656], [12.543, 14.762, 5.088], [6.921, 3.765, 0.526], [2.095, 2.045, 4.054], [5.482, 7.87, 9.785], [6.368, 0.958, 5.641], [4.469, 3.508, 8.303], [12.585, 2.262, 2.528], [9.394, 1.527, 13.876], [1.488, 7.669, 9.877], [14.598, 7.945, 3.073], [4.796, 4.924, 5.756], [2.24, 13.676, 8.894], [2.097, 4.582, 5.049], [10.731, 11.593, 5.945], [11.385, 11.795, 2.024], [6.931, 1.793, 8.174], [9.12, 5.534, 14.134], [2.906, 10.07, 10.506], [12.783, 4.277, 14.048], [3.098, 15.41, 6.924], [2.617, 10.525, 2.691], [8.143, 10.774, 3.221], [5.369, 8.387, 1.037], [10.09, 2.993, 1.205], [4.735, 11.206, 6.474], [1.126, 14.847, 12.498], [10.579, 4.152, 10.213], [0.551, 0.8, 6.194], [0.883, 9.074, 14.735], [9.437, 8.054, 15.255], [14.547, 6.809, 14.631], [9.156, 0.819, 2.65], [7.376, 11.13, 0.537], [0.582, 4.453, 9.244], [14.956, 14.958, 8.812], [12.341, 11.679, 8.225], [14.385, 8.333, 10.657], [0.303, 12.295, 5.496], [5.114, 2.288, 2.069], [12.678, 9.849, 4.524], [2.585, 8.196, 4.23], [1.723, 5.362, 13.104], [4.584, 1.054, 14.691], [0.573, 9.971, 6.946], [6.79, 14.883, 15.315], [9.534, 11.788, 10.236], [12.12, 14.326, 11.653], [7.148, 11.428, 8.591], [7.887, 7.525, 2.012], [0.934, 11.811, 11.441], [7.932, 6.076, 7.122], [14.301, 4.724, 5.59], [8.088, 0.34, 11.574], [14.692, 13.157, 14.974], [10.796, 13.964, 0.41], [7.275, 4.169, 11.083], [12.059, 1.583, 13.017]]}}, "notes_on_the_results": {"why_null": "Values of youngs_modulus_gpa, bulk_modulus_gpa and shear_modulus_gpa that aren't known to be sound are left out."}, "run_times": ["melt and quench on a learned NEP in LAMMPS, and an anneal on PET-MAD-S 1.6, of which only 4 hot melts are used here, 6 runs (97 to 104 atoms): 1,114 to 1,553 s each on 4 vCPUs (AMD EPYC).", "r²SCAN+rVV10 dynamics in the DFT code, for one of a quench's four stages, 16 runs (97 to 104 atoms): 153 to 231 s each on one H100.", "r²SCAN+rVV10 relaxation, 4 runs (97 to 104 atoms): 105 to 143 s each on 8 vCPUs (AMD EPYC).", "r²SCAN optical spectrum and HSE06 levels in the DFT code, 4 runs (97 to 104 atoms): 135 to 716 s each on 16 vCPUs (AMD EPYC, Intel Xeon).", "r²SCAN+rVV10 elastic constants in the DFT code, with the ions' moves proposed by the learned potential PET-MAD-S 1.6, 4 runs (97 to 104 atoms): 250 to 297 s each on 16 vCPUs (AMD EPYC).", "r²SCAN response to a field in the DFT code, 3 runs (97 to 104 atoms): 26 to 35 s each on one H100.", "r²SCAN+rVV10 force constants in the DFT code, along moves proposed by the learned potential PET-MAD-S 1.6, 3 runs (97 to 104 atoms): 182 to 285 s each on 16 vCPUs (Intel Xeon)."]}